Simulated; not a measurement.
{"film": "amorphous In–Ga–Zn oxide (In:Ga:Zn = 2:1:1)", "defect": "none", "method": "Plane-wave PAW DFT in VASP 6.6.1, with the potentials In_d, Ga_d_GW, Zn, O and H, at 450 eV, in a periodic amorphous cell of about 72 metal atoms, made self-consistent at the one k-point (¼, ¼, ¼). Each run begins with a rough one in PBEsol, which in a charged cell gives a BRMIX warning, as it starts from neutral atoms. Every run is a single point at a structure that r²SCAN relaxed in our DFT code, in a cell that a learned potential had quenched. r²SCAN and LAK are meta-GGAs, and HSE06 is a screened hybrid. A shift is a core electron's binding energy, as XPS sees it, less its element's mean in the perfect cell. An initial-state shift has no hole, and is that of the depth of r²SCAN's 1s level, for the metals too. A shift with the hole comes from the cost in total energy of taking an electron from one atom's O 1s, In 3d, Ga 2p or Zn 2p shell and out of the cell, while the valence electrons relax, without spin, and the atoms and the other core electrons are held. That cost less the 1s level's depth is set against its mean over eight O, or two atoms of that metal, drawn at random from the perfect cell, and the difference is added to the initial-state shift. So a cell's drawn atoms of one element have the same mean shift in every method, and the methods' agreement on the metals is partly by construction. The crystals were relaxed in r²SCAN in VASP, and then run likewise. In, Ga and Zn count as bonded to O within 2.65, 2.35 and 2.5 Å, and to H within 2.45, 2.2 and 2.25, and H to O within 1.3.", "film's_making": "The film is modelled by 8 cubic, periodic and stoichiometric cells of 171 atoms, with no surface and no hydrogen of their own. A learned potential cooled each from a melt, at 10 K/ps from 1,900 to 700 K, at no pressure. r²SCAN relaxed the cells to zero pressure, though a cube keeps a shear stress of about 1 GPa, and aged them: it put a vacancy (neutral, and +2) or a proton at each O, or a hydride beside each metal atom, relaxed, undid that and relaxed again, and kept any form that was over 0.04 eV lower with no O–O or metal–metal bond. A wider search can still find lower ones. A sputtered or ALD film isn't made so, and its structure may differ.", "known_errors": "An initial-state shift can have the wrong sign beside a defect: in our first 450 or so defects, r²SCAN's hole added 0.4 to 1.0 eV at a hydroxyl, and took 0.3 to 1.0 eV from a metal with trapped electrons, 0.2 ± 0.1 from a hydride's metal and 0.1 ± 0.2 from an O beside a vacancy. Beside a charged defect that was alone, with no free carriers, the shifts would be roughly 0.2 eV higher for each positive charge and lower for each negative one, which can be 100% of them, and that isn't added. The few drawn atoms leave the zero of the shifts with a hole unsure by about 0.04 eV, or 8% of a shift of 0.5 eV. In five defects' cells, a cutoff of 600 eV or four k-points moved r²SCAN's shifts by at most 0.01 eV, or 2% of their mean size. Between gases, such shifts were within about 5% of those of PySCF with all electrons, though each metal had only two or three gases. No larger cell was tried, and no second code has repeated a film.", "lab_check": "Against hydroxyls' measured O 1s shifts in eight crystalline hydroxides and oxyhydroxides, r²SCAN's were 14% (0.16 eV) off on average, mostly too small, which passes our bar of 25%. LAK's and HSE06's were 12% off. In amorphous InGaZnO₄, ZnGa₂O₄ and ZnAl₂O₄, seven separations of O 1s from a metal's line, less the same in that metal's own oxide, were 92% (0.23 eV) off in r²SCAN, which misses that bar, though the sources themselves scatter by 0.1 to 0.3 eV. The shifts of metal–metal bonds in GaSe and InSe had the right sign and were 33% too small, but are too few for a test. No shift at a vacancy or a hydride was checked.", "series": "XPS shifts: perfect cells of amorphous In–Ga–Zn oxide (In:Ga:Zn = 2:1:1)", "cell": {"name": "cell 4", "atoms": "In36 Ga18 Zn18 O99", "side_Å": 13.0, "film's_density_g/cm³": 6.1}, "atoms": [{"line": "In 3d of atom 25", "neighbours": "O at 2.06, 2.14, 2.19, 2.28, 2.30 and 2.42 Å; nearest metal Zn at 3.03 Å", "initial-state_shift_in_r²SCAN_eV": 0.21, "shift_with_the_hole_eV": {"r²SCAN": 0.18, "LAK": 0.19, "HSE06": 0.18}}, {"line": "In 3d of atom 26", "neighbours": "O at 2.06, 2.09, 2.10, 2.22 and 2.35 Å; nearest metal Ga at 3.12 Å", "initial-state_shift_in_r²SCAN_eV": 0.1, "shift_with_the_hole_eV": {"r²SCAN": 0.14, "LAK": 0.12, "HSE06": 0.14}}, {"line": "Ga 2p of atom 40", "neighbours": "O at 1.85, 1.89, 1.92, 1.95 and 2.28 Å; nearest metal Zn at 3.05 Å", "initial-state_shift_in_r²SCAN_eV": 0.23, "shift_with_the_hole_eV": {"r²SCAN": 0.2, "LAK": 0.22, "HSE06": 0.19}}, {"line": "Ga 2p of atom 44", "neighbours": "O at 1.81, 1.86, 1.87 and 1.89 Å; nearest metal Ga at 2.98 Å", "initial-state_shift_in_r²SCAN_eV": -0.1, "shift_with_the_hole_eV": {"r²SCAN": -0.07, "LAK": -0.09, "HSE06": -0.06}}, {"line": "Zn 2p of atom 65", "neighbours": "O at 1.89, 1.96, 2.03 and 2.20 Å; nearest metal Zn at 2.76 Å", "initial-state_shift_in_r²SCAN_eV": 0.07, "shift_with_the_hole_eV": {"r²SCAN": 0.08, "LAK": 0.11, "HSE06": 0.08}}, {"line": "Zn 2p of atom 66", "neighbours": "O at 1.88, 1.95, 1.97 and 2.00 Å; nearest metal In at 3.03 Å", "initial-state_shift_in_r²SCAN_eV": -0.47, "shift_with_the_hole_eV": {"r²SCAN": -0.47, "LAK": -0.5, "HSE06": -0.48}}, {"line": "O 1s of atom 75", "neighbours_(and_how_many_O_each_metal_has)": "In at 2.03 Å (6 O), In at 2.06 Å (5 O), In at 2.16 Å (6 O)", "initial-state_shift_in_r²SCAN_eV": -0.43, "shift_with_the_hole_eV": {"r²SCAN": -0.42, "LAK": -0.4, "HSE06": -0.42}}, {"line": "O 1s of atom 98", "neighbours_(and_how_many_O_each_metal_has)": "Zn at 1.96 Å (4 O), In at 2.10 Å (6 O), In at 2.12 Å (5 O), In at 2.30 Å (6 O)", "initial-state_shift_in_r²SCAN_eV": -0.26, "shift_with_the_hole_eV": {"r²SCAN": -0.26, "LAK": -0.29, "HSE06": -0.27}}, {"line": "O 1s of atom 105", "neighbours_(and_how_many_O_each_metal_has)": "Ga at 1.94 Å (4 O), Zn at 2.06 Å (5 O), In at 2.07 Å (6 O), In at 2.23 Å (5 O)", "initial-state_shift_in_r²SCAN_eV": 0.03, "shift_with_the_hole_eV": {"r²SCAN": 0.13, "LAK": 0.13, "HSE06": 0.14}}, {"line": "O 1s of atom 126", "neighbours_(and_how_many_O_each_metal_has)": "Zn at 2.03 Å (4 O), Zn at 2.03 Å (4 O), In at 2.13 Å (6 O), In at 2.25 Å (6 O)", "initial-state_shift_in_r²SCAN_eV": -0.22, "shift_with_the_hole_eV": {"r²SCAN": -0.28, "LAK": -0.29, "HSE06": -0.31}}, {"line": "O 1s of atom 129", "neighbours_(and_how_many_O_each_metal_has)": "In at 2.15 Å (5 O), In at 2.17 Å (6 O), In at 2.18 Å (6 O), In at 2.45 Å (6 O)", "initial-state_shift_in_r²SCAN_eV": -0.45, "shift_with_the_hole_eV": {"r²SCAN": -0.56, "LAK": -0.57, "HSE06": -0.56}}, {"line": "O 1s of atom 143", "neighbours_(and_how_many_O_each_metal_has)": "Ga at 1.82 Å (4 O), In at 2.19 Å (6 O), In at 2.34 Å (6 O), In at 2.35 Å (5 O)", "initial-state_shift_in_r²SCAN_eV": -0.29, "shift_with_the_hole_eV": {"r²SCAN": -0.18, "LAK": -0.17, "HSE06": -0.18}}, {"line": "O 1s of atom 162", "neighbours_(and_how_many_O_each_metal_has)": "Ga at 1.92 Å (5 O), In at 2.08 Å (6 O), In at 2.11 Å (6 O)", "initial-state_shift_in_r²SCAN_eV": -0.63, "shift_with_the_hole_eV": {"r²SCAN": -0.58, "LAK": -0.58, "HSE06": -0.59}}, {"line": "O 1s of atom 167", "neighbours_(and_how_many_O_each_metal_has)": "In at 2.11 Å (5 O), In at 2.12 Å (6 O), In at 2.21 Å (5 O), In at 2.32 Å (6 O)", "initial-state_shift_in_r²SCAN_eV": 0.2, "shift_with_the_hole_eV": {"r²SCAN": 0.11, "LAK": 0.12, "HSE06": 0.14}}], "initial-state_shifts_of_all_its_atoms_in_r²SCAN_eV": {"In": {"atoms": 36, "standard_deviation": 0.32, "least": -0.87, "most": 0.64, "mean_by_neighbours,_where_three_or_more_have_them": {"the 16 with 5 O": 0.09, "the 20 with 6 O": -0.07}}, "Ga": {"atoms": 18, "standard_deviation": 0.2, "least": -0.45, "most": 0.32, "mean_by_neighbours,_where_three_or_more_have_them": {"the 11 with 4 O": 0.0, "the 6 with 5 O": -0.02}}, "Zn": {"atoms": 18, "standard_deviation": 0.2, "least": -0.47, "most": 0.31, "mean_by_neighbours,_where_three_or_more_have_them": {"the 12 with 4 O": 0.0, "the 6 with 5 O": 0.0}}, "O": {"atoms": 99, "standard_deviation": 0.33, "least": -0.67, "most": 0.82, "mean_by_neighbours,_where_three_or_more_have_them": {"the 3 with Ga2Zn": 0.33, "the 13 with In2Ga": -0.06, "the 3 with In2Ga2": 0.47, "the 11 with In2GaZn": 0.18, "the 7 with In2Zn": -0.44, "the 11 with In2Zn2": -0.06, "the 7 with In3": -0.29, "the 8 with In3Ga": 0.03, "the 5 with In3Zn": -0.04, "the 7 with In4": -0.02, "the 6 with InGa2": -0.12, "the 3 with InGa2Zn": 0.68, "the 4 with InGaZn": -0.28, "the 5 with InGaZn2": 0.22}}}, "mean_binding_energy_of_O_1s_less_a_metal_line's,_less_the_same_in_its_crystalline_oxide_eV": {"In 3d, against In₂O₃": {"r²SCAN": 0.02, "LAK": 0.01, "HSE06": 0.0}, "Ga 2p, against β-Ga₂O₃": {"r²SCAN": -0.44, "LAK": -0.46, "HSE06": -0.44}, "Zn 2p, against ZnO": {"r²SCAN": -0.45, "LAK": -0.4, "HSE06": -0.4}}, "mean_seconds_for_one_hole_on_16_vCPUs,_with_the_last_two_starting_from_r²SCAN's_orbitals": {"the start in PBEsol": 249, "r²SCAN": 411, "LAK": 496, "HSE06": 2704}, "run_times": ["r²SCAN ground state, with core levels and field gradients, in VASP (171 atoms): 772 s on 16 vCPUs (AMD EPYC).", "single points with a core hole in r²SCAN, then LAK, then HSE06, in VASP, 14 runs (171 atoms): 2,415 to 4,953 s each on 16 vCPUs (AMD EPYC, Intel Xeon).", "LAK ground state, with core levels and field gradients, in VASP (171 atoms): 632 s on 16 vCPUs (AMD EPYC).", "HSE06 ground state, with core levels and field gradients, in VASP (171 atoms): 4,380 s on 16 vCPUs (AMD EPYC)."]}